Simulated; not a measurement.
{"formula": "P4O10", "space_group": "R3c", "property": "relaxed structure and ground state", "method": {"name": "rev-vdW-DF2", "program": "VASP 6.6.1", "in_general": "The crystal is relaxed with density functional theory in VASP, a plane-wave PAW code, using rev-vdW-DF2, a nonlocal van der Waals functional, with spin. DFT starts from a learned potential's guess (PET-MAD or PET-OMat) where that lies near the starting structure, and from the starting structure too where the guess goes far. A few collinear magnetic orders are tried wherever a moment survives, and the relaxation keeps the starting symmetry unless such an order lowers it. All this is at 0 K, for perfectly ordered crystals, without zero-point energy, spin–orbit coupling or a Hubbard U. VASP gives the energies, forces and stresses, and our own optimiser moves the atoms and the cell, with the stress corrected for the finite cutoff."}, "notes": ["Its formula, as written here, counts as 2 formula units."], "values": {"volume_Å3_per_atom": 14.3, "density_g_per_cm3": 2.35, "formation_energy_eV_per_atom": -1.975, "band_gap_eV": 5.48, "least_direct_gap_eV": 5.5, "magnetic_order": "none"}, "structure": {"cell": {"a": 10.113, "c": 13.562}, "sites": [["P", "6a", 0, 0, 0], ["P", "18b", 0.0064, 0.1645, 0.1706], ["O", "6a", 0, 0, 0.3931], ["O", "18b", 0.008, 0.1477, 0.0521], ["O", "18b", 0.0116, 0.3023, 0.2063], ["O", "18b", 0.1467, 0.0058, 0.7035]], "relaxed_in": "rev-vdW-DF2", "starting_structure": "a measured one from the Crystallography Open Database", "before_relaxation": {"space_group": "R3c", "cell": {"a": 10.229, "c": 13.526}, "sites": [["P", "6a", 0, 0, 0], ["P", "18b", 0.0152, 0.1641, 0.1688], ["O", "6a", 0, 0, 0.3883], ["O", "18b", 0.0169, 0.1468, 0.0515], ["O", "18b", 0.0275, 0.2974, 0.207], ["O", "18b", 0.1417, 0.0169, 0.7004]]}}, "measured": ["Measured at an unlisted temperature: a = 10.229 Å and c = 13.526 Å (Cruickshank, Acta Crystallographica 17, 677, 1964; COD 2310555). The relaxed volume is 2.0% smaller. In the measured cell, the relaxed fractional coordinates put every atom within 0.20 Å of its measured place. One P atom's 4 nearest O in the measured crystal lie at a mean of 1.53 Å, and in the relaxed one the same atoms lie at a mean of 1.57 Å. Either the calculation or the measurement may be at fault, since published coordinates are often much less sure than the cell."], "notes_on_the_results": {"notes": ["Relaxed P₄O₁₀ (its formula unit is taken as P₂O₅): space group R3c, 28 atoms in the primitive cell, 14.30 Å³ per atom, 2.35 g/cm³", "Neighbours: P1 has 4 O (1 at 1.45 and 3 at 1.62 Å). P2 has 4 O (1 at 1.45, 1 at 1.61 and 2 at 1.62 Å). O1 has 1 P at 1.45 Å. O2 has 2 P at 1.62 Å (122° apart). O3 has 1 P at 1.45 Å. O4 has 2 P at 1.61 and 1.62 Å (122° apart).", "The strongest bonds, judged by their lengths, form separate P₄O₁₀ groups, and the shortest contact between those is O–O at 2.95 Å.", "DFT ends in this structure both from the starting structure and from a learned potential's guess.", "Formation energy: −1.975 eV per atom, from black P (space group Cmce; measured enthalpies usually start from red P or else from white P, which lies higher) and O₂ molecules.", "Magnetism: no moments survive from a start with parallel spins.", "Band gap (rev-vdW-DF2): 5.48 eV, indirect, from a point near k = (0.08, 0.5, 0.21) to Γ. The least direct gap is 5.50 eV, at Γ. Here k is in the reciprocal axes of the conventional cell."]}, "run_times": {"this_calculation": ["VASP, rev-vdW-DF2 single point, 2 runs (28 atoms, 3×3×3 k-mesh, spin-polarised, light settings): 68 to 79 s each on 32 vCPUs (Intel Xeon).", "The learned potential PET-OMat, finite-difference Hessian to precondition DFT's relaxation, 3 runs (28 atoms): 9 to 12 s each on 4 vCPUs (Intel Xeon), summing to 30 s.", "VASP, rev-vdW-DF2 relaxation, 3 runs (28 atoms): from 4.9 min (54 k-points, 3 steps) to 7.5 min (3×3×3 k-mesh, 10 steps) on 32 vCPUs, summing to 18 min.", "VASP, rev-vdW-DF2 single point with band energies (28 atoms, 3×3×3 k-mesh, bands at 38 k-points): 3.3 min on 32 vCPUs (AMD EPYC).", "Together these used 13 vCPU-hours."]}}